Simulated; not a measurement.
{"formula": "Pt4Au", "space_group": "R-3m", "property": "optical response and colour of a metal", "method": {"name": "r²SCAN", "program": "dft", "known_error": "In our tests on 21 metals, its reflectance near 633 nm missed the measured one by 4 percentage points in the median, but by 19 to 28 in copper, TiN and AuAl₂, and in an earlier test by 38 in VN."}, "notes": ["The spectrum is that of independent particles, without local fields or spin–orbit coupling. The free electrons' damping isn't calculated, but taken as 0.1 eV. The transitions between bands are smeared by 0.1 eV, and their lifetimes, which would smooth peaks and dips, are left out.", "A reflectance is a flat surface's at normal incidence, and the colour is that of its mirror reflection in daylight. They and ε are means over polarisations. The film is free-standing and has that mean ε, and the sunlight is AM1.5G. The sphere is far smaller than the wavelength, and a value for a range is a mean over photon energy.", "r²SCAN puts the filled d bands of Au too high, so any transitions from them begin too low, in a true metal by some tenths of an eV.", "The lowest plasmon is taken as the first energy at which ε₁ rises through zero with an ε₂ under 2, or under 5 if that zero is sharp."], "structure": {"cell": {"a": 2.795, "c": 34.812}, "sites": [["Pt", "6c", 0, 0, 0.1993], ["Pt", "6c", 0, 0, 0.4018], ["Au", "3a", 0, 0, 0]], "relaxed_in": "r²SCAN", "starting_structure": "a guess, made by putting other elements into another crystal's structure, and relaxing or resizing it with learned potentials"}, "values": {"unscreened_plasma_energy_of_free_electrons_eV": 6.8, "least_unscreened_plasma_energy_over_polarisations_eV": 5.56, "polarisation_of_plasmon_and_onset": "across c", "lowest_plasmon_eV": null, "interband_onset_eV": null, "reflectance_percent": {"450 nm": 69, "550 nm": 72, "633 nm": 74, "650 nm": 75}, "permittivity_at_633_nm": {"ε1": -19, "ε2": 21}, "interband_ε2": {"0.5 eV": 137, "0.75 eV": 72, "1 eV": 43, "1.25 eV": 36, "1.5 eV": 29, "2 eV": 20, "3 eV": 10, "5 eV": 4.5}, "plasmonic_quality_−ε1/ε2_at_633_nm": 0.92, "colour_CIELAB": {"L*": 88, "a*": 0, "b*": 3, "C*": 3}, "sunlight_absorbed_by_an_opaque_piece_percent": 22, "daylight_through_a_10_nm_film_percent": 19, "width_of_hyperbolic_range_eV": 0.0, "absorption_of_a_small_sphere_in_water_um2_per_um3": {"400 to 700 nm": 13, "700 to 1350 nm": 2.3}, "mean_interband_ε2_from_800_to_2500_nm": 55}, "ground_state": {"method": "r²SCAN", "program": "dft", "energy_above_hull_meV_per_atom": 25, "magnetic_order": "none"}, "notes_on_the_results": {"notes": ["The free electrons' plasma energy is 6.80 eV (7.3 across c and 5.6 along c). The plasmon is given for light polarised across c, where the crystal conducts best. That polarisation's ε₁ first rises through zero at 5.94 eV, but with an ε₂ of 3.9 that is too damped to count as a plasmon. With such a loss a zero counts only if its width is under a fifth of its energy, and this one's width is 3.77 eV. That polarisation has no plasmon up to 24 eV.", "For light polarised across c, the ε₂ of the transitions between bands is already over 1 at 0.3 eV, the lowest energy that is looked at, so no onset is given.", "The absorption of a small sphere of it in water has no strong, clear peak between 0.5 and 5 eV, but rises to 103 μm² per μm³ by 5 eV. The sphere's plasmon needs ε₁ near −3.5 and a small ε₂.", "From 5.76 eV to 5.93 eV, ε₁ is negative for one polarisation and positive for another. But to count as hyperbolic it has to be larger in size than ε₂ in both, and no such range is 0.05 eV wide. Within that stretch it comes nearest at 5.84 eV, where ε is −0.21 + 3.9i across c and 0.21 + 3.7i along c."]}, "run_times": {"this_property": ["r²SCAN single point with independent-particle optics (5 atoms, 1,024 k-points, 95 bands, k·p interpolation between the k-points): 77 s on 4 vCPUs (AMD EPYC)."]}}